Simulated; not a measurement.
{"formula": "KCuZrSe3", "space_group": "Cmcm", "property": "point defect", "of": {"defect": "Zr on Cu's site"}, "method": {"name": "r²SCAN supercell at one k-point, searched from several starting structures in PBEsol, corrected for its size, and set against HSE06's band edges", "program": "VASP 6.6.1, with our DFT code for the band edges and the permittivity, and pydefect 0.10.1 for the correction"}, "notes": ["Where Zr has a partly filled d or f shell, its levels are less sure, since r²SCAN misplaces such a shell.", "Each charge's spin was chosen at a k-point that splits degenerate levels, and in PBEsol unless another came close there, so a higher one may be the true one. Only the nearest neighbours are listed, so longer bonds may be left out.", "The remaining notes are on the crystal's structure and ground state.", "r²SCAN puts Cu's and Ag's filled d levels too high, so such a compound's gap is typically 0.6 to 1.1 eV too narrow, and can close."], "caution": "Some of these results are doubtful; see the notes after them.", "values": {"host_band_gap_eV": 1.01, "stable_charges": null, "transition_levels": [{"charges": "+3/+2", "above_valence_band_eV": null, "below_conduction_band_eV": null}, {"charges": "+2/+1", "above_valence_band_eV": null, "below_conduction_band_eV": null}, {"charges": "+1/0", "above_valence_band_eV": null, "below_conduction_band_eV": null}], "formation_energy_with_fermi_level_at_valence_band_top_eV": {"+3": -0.63, "+2": null, "+1": 1.07, "0": null}, "formation_energy_with_fermi_level_in_mid_gap_eV": null, "growth_for_these_energies": {"favours_the_defect": "most", "chemical_potentials_from_elements_at_0_K_eV": {"Zr": -2.21, "Cu": 0.0}, "in_equilibrium_with": ["elemental Cu", "solid KZr₂Se₄ from our own calculations", "solid K₂ZrSe₃ (structure by analogy)"]}, "opposite_growth": {"chemical_potentials_from_elements_at_0_K_eV": {"Zr": -5.08, "Cu": -0.38}, "in_equilibrium_with": ["solid CuSe from our own calculations", "solid K₃CuSe₁₃ (structure by analogy)", "solid KCu₂Se₂ from the Materials Project"], "adds_to_formation_energy_eV": 2.49}, "unpaired_electrons": {"+3": 0, "+2": 1, "+1": 0}}, "structure": {"cell": {"a": 3.898, "b": 14.682, "c": 10.206}, "sites": [["K", "4c", 0, 0.2519, 0.25], ["Cu", "4c", 0, 0.5328, 0.25], ["Zr", "4a", 0, 0, 0], ["Se", "4c", 0, 0.9328, 0.25], ["Se", "8f", 0, 0.3765, 0.5541]], "relaxed_in": "r²SCAN", "starting_structure": "a calculated one from the Materials Project"}, "ground_state": {"method": "r²SCAN", "program": "our DFT code", "energy_above_hull_meV_per_atom": 0, "magnetic_order": "none"}, "notes_on_the_results": {"notes": ["Charges from +3 to +1 were calculated, in a supercell of 60 atoms whose images lie 10.2 Å apart. There, at one mean-value k-point, away from Γ, VASP relaxed eleven defect structures with PBEsol, and then, with r²SCAN, the best at each charge that the defect held. A relaxation stops, often at its first step in the second functional, once it is predicted to gain under 4 meV more in the first or 8 meV in the second, and that gain is counted. One that runs out of steps may have up to 50 meV left. The size correction (after Kumagai and Oba) uses a static permittivity of 8 to 137 by axis, from our DFT code's perturbation theory with r²SCAN. That functional gives this crystal a direct gap of only 0.51 eV, so the permittivity is a rough one, from a coarse k-mesh that avoids the points of high symmetry.", "Aligned by the mean electrostatic potential, HSE06's valence-band top lies 0.39 eV below r²SCAN's, and its conduction-band bottom 0.11 eV above r²SCAN's, whose gap is 0.51 eV with the supercell's settings. Unless it is said below, a deep level stays put while those edges move, so its depth changes by that edge's shift.", "The level (+1/0) isn't settled: at a charge of 0, its electron might trap itself in so polar a crystal, and no distortion that would trap it was calculated. It isn't known whether the defect can turn negative.", "At a charge of +3, it has 4 Se at 2.50 to 2.52 Å, where Cu had 4 Se at 2.40 to 2.44 Å, and lies 0.3 Å off the site. At a charge of +1, it has 4 Se at 2.56 to 2.60 Å, where Cu had 4 Se at 2.40 to 2.44 Å, and lies 0.3 Å off the site. At a charge of +2 the defect has the localised electron. 29% of its orbital is on one Zr, with 44% in all on three more Zr, up to 7.5 Å away. The first Zr's 6 bonds to Se, of 2.71 to 2.74 Å, lengthen by between 0.00 and 0.05 Å.", "The following capture's numbers are only for information, and aren't settled, since the energy of one of its two charges isn't. At a charge of +2 the defect can capture a hole from the valence-band top, which frees 0.77 eV. The atoms then move, by 1.9 amu^½ Å in mass-weighted distance, and give 0.23 eV to phonons, so the emission peaks at 0.53 eV. Of that relaxation, 0.11 eV is the correction for the cell's size, mostly for the ions' polarisation beyond it. The motion and its forces are only those within the cell. By the forces that set off that motion, the phonons' mean energy is 22 meV, and so the Huang–Rhys factor is 11. That makes the band 0.17 eV wide at half its height in the cold, and 0.27 eV at 300 K. The two states' parabolas cross 0.30 eV up, which is the classical barrier to capture without light. Any error in HSE06's gap passes into these energies.", "These further numbers aren't settled. With a calculated band mass of 0.58 free-electron masses, a hydrogen-like model would bind the electron at a charge of 0 by under 0.01 eV.", "At a charge of +2 the electron is loosely trapped. In our tests such ones came out up to 1.1 eV deeper than in HSE06, so that charge's energy and levels aren't settled. That charge may be the lowest in mid-gap, so the energy there isn't settled.", "These numbers aren't settled, and are only for information. The charges that came out stable are +3, +2, +1 and 0. With the Fermi level at the valence-band top, the formation energy came out at 0.13 eV at a charge of +2 and 2.08 eV or less at 0. A bound isn't a run's energy, but that of the next charge with a weakly bound carrier added. A localised carrier's energy is from an orbital of the distorted cell without it, and moves with its band edge from r²SCAN to HSE06. Counted from the valence-band top, the runs put the level (+3/+2) at 0.77 eV and the level (+2/+1) at 0.94 eV. In mid-gap the formation energy came out at 0.89 eV.", "With the Fermi level less than 0.21 eV above the valence-band top its energy is below zero, so it would form until it had pushed the Fermi level back."], "on_the_method": {"known_error": "This sort of defect wasn't checked systematically, but donors' levels deeper than 0.1 eV were 0.4 eV from measured ones on average, and anion vacancies' 0.6 eV; formation energies were 0.5 eV off for Schottky and Frenkel pairs, nearly all in halides, and a like calculation of neutral oxygen vacancies was 0.8 eV off."}}, "run_times": {"this_property": ["Our DFT code, r²SCAN single point (12 atoms, 48 k-points): 15 s on 4 vCPUs (Intel Xeon Platinum 8488C).", "Our DFT code, HSE06 single point with band energies (12 atoms, 81 k-points, bands at 3 k-points): 5.0 min on 16 vCPUs (Intel Xeon).", "Our DFT code, r²SCAN single point with band energies (12 atoms, 81 k-points, bands at 4 k-points): 9 s on 4 vCPUs (AMD EPYC).", "Our DFT code, r²SCAN DFPT permittivity and Born charges with their ground state (12 atoms, 48 k-points): 2.6 min on 16 vCPUs (AMD EPYC).", "Our DFT code, r²SCAN DFPT Γ-point phonons with their ground state (12 atoms, 48 k-points): 41 min on 16 vCPUs (Intel Xeon).", "pydefect, finite-size charge corrections, 17 runs: 2 to 4 s each on 4 vCPUs (AMD EPYC), summing to 55 s.", "Its runs, timed or not, include those on the perfect crystal, and any on an element, but not those behind its hull of competing phases."]}}